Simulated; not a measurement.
{"series": "added HX (1.6 per nm², or 1/4 for each (1×1) cell of the unreconstructed face), on bare Si₀.₅Ge₀.₅(100), with buckled dimers (p(2×2))", "what_changes": "the halogen X", "about": "These values are gathered from the members' own records, and the series may have further members that aren't given here. A pair of members is compared in the methods that have both. The methods disagree on it if two put it in opposite orders, each by more than any stated margin, and it's otherwise too close to tell if one is within that margin. Signs are counted likewise. A percentage is null where the mean size is within the margin. Agreement between methods doesn't show that they're right.", "quantities": [{"quantity": "the mean energy of HX(g) → HX(surface, split or whole), in eV", "methods_and_checks": ["r²SCAN+rVV10, on the lowest structures that a search on learned potentials and DFT's relaxations found. A mean or a change counts from the starting surface. RPBE, rev-vdW-DF2 and HSE06 are single points on the r²SCAN+rVV10 structures and lattice, and of those only rev-vdW-DF2 has dispersion. The cell keeps the untreated lattice, so a modified layer can be strained. Energies have no zero-point, thermal or spin–orbit terms, and none is a barrier. Against measurements, r²SCAN+rVV10 overbound atoms on metals by a mean 12% of their bonds (28% for halogens), where RPBE erred by 5%, and its shifts of levels were off by 38%. Both missed our marks. No binding energy was checked on a semiconductor."], "members": [{"member": "F", "note": "The added atoms lie on the surface, and break none of its back bonds. Still whole: 0 of the 2 HF.", "r²SCAN+rVV10": -2.69, "RPBE": -2.08, "rev-vdW-DF2": -2.36, "HSE06": -2.48}, {"member": "Cl", "note": "The added atoms lie on the surface, and break none of its back bonds. Still whole: 0 of the 2 HCl.", "r²SCAN+rVV10": -2.47, "RPBE": -1.81, "rev-vdW-DF2": -2.14, "HSE06": -2.27}], "agreement": {"margin": 0.03, "all methods": {"on_each_member's_sign": {"agree": 2, "disagree": 0}, "on_each_pair's_order": {"agree": 1, "disagree": 0}}, "RPBE against r²SCAN+rVV10": {"on_each_member's_sign": {"agree": 2, "disagree": 0}, "on_each_pair's_order": {"agree": 1, "disagree": 0}, "mean_difference": 0.635, "mean_absolute_difference_as_percent_of_the_mean_size": 24.6, "mean_absolute_difference_in_changes_between_members_as_percent_of_their_mean_size": 22.7}, "rev-vdW-DF2 against r²SCAN+rVV10": {"on_each_member's_sign": {"agree": 2, "disagree": 0}, "on_each_pair's_order": {"agree": 1, "disagree": 0}, "mean_difference": 0.33, "mean_absolute_difference_as_percent_of_the_mean_size": 12.8, "mean_absolute_difference_in_changes_between_members_as_percent_of_their_mean_size": 0.0}, "HSE06 against r²SCAN+rVV10": {"on_each_member's_sign": {"agree": 2, "disagree": 0}, "on_each_pair's_order": {"agree": 1, "disagree": 0}, "mean_difference": 0.205, "mean_absolute_difference_as_percent_of_the_mean_size": 7.9, "mean_absolute_difference_in_changes_between_members_as_percent_of_their_mean_size": 4.5}}}, {"quantity": "the rise of the vacuum level over the slab's inside, in eV", "methods_and_checks": ["r²SCAN+rVV10, on the lowest structures that a search on learned potentials and DFT's relaxations found. A mean or a change counts from the starting surface. RPBE, rev-vdW-DF2 and HSE06 are single points on the r²SCAN+rVV10 structures and lattice, and of those only rev-vdW-DF2 has dispersion. The cell keeps the untreated lattice, so a modified layer can be strained. Energies have no zero-point, thermal or spin–orbit terms, and none is a barrier. Against measurements, r²SCAN+rVV10 overbound atoms on metals by a mean 12% of their bonds (28% for halogens), where RPBE erred by 5%, and its shifts of levels were off by 38%. Both missed our marks. No binding energy was checked on a semiconductor."], "members": [{"member": "F", "r²SCAN+rVV10": 0.34, "RPBE": 0.36, "rev-vdW-DF2": 0.38, "HSE06": 0.37}, {"member": "Cl", "r²SCAN+rVV10": 0.26, "RPBE": 0.3, "rev-vdW-DF2": 0.3, "HSE06": 0.31}], "agreement": {"margin": 0.03, "all methods": {"on_each_member's_sign": {"agree": 2, "disagree": 0}, "on_each_pair's_order": {"agree": 1, "disagree": 0}}, "RPBE against r²SCAN+rVV10": {"on_each_member's_sign": {"agree": 2, "disagree": 0}, "on_each_pair's_order": {"agree": 1, "disagree": 0}, "mean_difference": 0.03, "mean_absolute_difference_as_percent_of_the_mean_size": 10.0, "mean_absolute_difference_in_changes_between_members_as_percent_of_their_mean_size": 25.0}, "rev-vdW-DF2 against r²SCAN+rVV10": {"on_each_member's_sign": {"agree": 2, "disagree": 0}, "on_each_pair's_order": {"agree": 1, "disagree": 0}, "mean_difference": 0.04, "mean_absolute_difference_as_percent_of_the_mean_size": 13.3, "mean_absolute_difference_in_changes_between_members_as_percent_of_their_mean_size": 0.0}, "HSE06 against r²SCAN+rVV10": {"on_each_member's_sign": {"agree": 2, "disagree": 0}, "on_each_pair's_order": {"agree": 1, "disagree": 0}, "mean_difference": 0.04, "mean_absolute_difference_as_percent_of_the_mean_size": 13.3, "mean_absolute_difference_in_changes_between_members_as_percent_of_their_mean_size": 25.0}}}, {"quantity": "the energy to take off SiX(g), in eV", "methods_and_checks": ["r²SCAN+rVV10. Each value is one local removal from the lowest structure that a search found, with ligands from within 5 Å. What stays behind was only relaxed, so a value is an upper bound, and can jump by several eV between members with the atom that was within reach and how well its hole heals. All the methods share those structures, so their agreement doesn't make such a jump a trend in etching. None has been checked against a measurement. RPBE, rev-vdW-DF2 and HSE06 are single points on the r²SCAN+rVV10 structures and lattice, and of those only rev-vdW-DF2 has dispersion. The cell keeps the untreated lattice, so a modified layer can be strained. Energies have no zero-point, thermal or spin–orbit terms, and none is a barrier."], "members": [{"member": "F", "note": "Bonds cut: 3 Ge–Si. It had 1 of its 1 ligand already. Its own record lists a doubt.", "r²SCAN+rVV10": 4.87, "RPBE": 3.79, "rev-vdW-DF2": 4.2, "HSE06": 4.66}, {"member": "Cl", "note": "Bonds cut: 1 Si–Si and 2 Ge–Si. It had 1 of its 1 ligand already.", "r²SCAN+rVV10": 5.18, "RPBE": 4.03, "rev-vdW-DF2": 4.62, "HSE06": 4.9}], "agreement": {"margin": 0.03, "all methods": {"on_each_member's_sign": {"agree": 2, "disagree": 0}, "on_each_pair's_order": {"agree": 1, "disagree": 0}}, "RPBE against r²SCAN+rVV10": {"on_each_member's_sign": {"agree": 2, "disagree": 0}, "on_each_pair's_order": {"agree": 1, "disagree": 0}, "mean_difference": -1.11, "mean_absolute_difference_as_percent_of_the_mean_size": 22.2, "mean_absolute_difference_in_changes_between_members_as_percent_of_their_mean_size": 22.6}, "rev-vdW-DF2 against r²SCAN+rVV10": {"on_each_member's_sign": {"agree": 2, "disagree": 0}, "on_each_pair's_order": {"agree": 1, "disagree": 0}, "mean_difference": -0.615, "mean_absolute_difference_as_percent_of_the_mean_size": 12.2, "mean_absolute_difference_in_changes_between_members_as_percent_of_their_mean_size": 35.5}, "HSE06 against r²SCAN+rVV10": {"on_each_member's_sign": {"agree": 2, "disagree": 0}, "on_each_pair's_order": {"agree": 1, "disagree": 0}, "mean_difference": -0.245, "mean_absolute_difference_as_percent_of_the_mean_size": 4.9, "mean_absolute_difference_in_changes_between_members_as_percent_of_their_mean_size": 22.6}}}]}